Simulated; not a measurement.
{"formula": "Na2Ce2USe6", "space_group": "C2/m", "property": "electric field gradients and quadrupole couplings", "method": {"name": "r²SCAN+rVV10", "program": "dft", "known_error": "In our tests on 74 crystals, none a known magnet or with a U, 83 quadrupole couplings lay typically 10% from the measured ones, but small ones can be far off, and in four salts with nearly degenerate d orbitals Fe's Mössbauer splittings were mostly 1.6 to 3 times too large."}, "notes": ["The gradients are for atoms at rest. Vzz is the tensor's principal value of largest size. A coupling is the size of eQVzz/h, for the isotope's tabulated quadrupole moment Q (Stone, IAEA, INDC(NDS)-0833, 2021). A site's number counts its element's sites in the structure's order.", "Spin–orbit coupling is left out, which can move the gradients at and beside Ce and U. In our tests it moved some heavy elements' by next to nothing, and Bi's in Bi₂Se₃ by over half.", "The remaining notes are on the crystal's structure and ground state.", "r²SCAN leaves the 4f electron of trivalent Ce at the Fermi level, which can make an insulator a metal. A partly filled 4f shell has several states in r²SCAN, and a calculation can end in one that is up to 0.1 eV per atom above the lowest.", "A partly filled 5f shell has several states in r²SCAN, and a calculation can end in one that is up to 0.1 eV per atom above the lowest, with another gap and another ranking of the magnetic orders.", "The ground state's moments on uranium are the spins alone, without the orbital moments that spin–orbit coupling brings. The real moments on uranium, and their order, may be quite different, or they may vanish.", "r²SCAN puts the filled 5f levels of uranium too high and the empty ones too low, so the real gap may be much wider than r²SCAN's.", "r²SCAN+rVV10 can choose the wrong magnetic order, or give one to a crystal that really has none."], "caution": "Some of these results are doubtful; see the notes after them.", "values": {"sites": {"Na": {"Vzz_1e21_V_per_m2": -0.15, "asymmetry": 0.31, "Vzz_axis": "towards a neighbouring Se", "isotope": "23Na", "quadrupole_coupling_size_MHz": 0.378, "highest_NQR_line_MHz": 0.192}, "Ce": {"Vzz_1e21_V_per_m2": null}, "U": {"Vzz_1e21_V_per_m2": null}, "Se1": {"Vzz_1e21_V_per_m2": -1.77, "asymmetry": 0.09}, "Se2": {"Vzz_1e21_V_per_m2": -2.49, "asymmetry": 0.56}}}, "structure": {"cell": {"a": 7.438, "b": 12.79, "c": 7.185, "beta": 110.12}, "sites": [["Na", "4g", 0, 0.17, 0], ["Ce", "4h", 0, 0.3345, 0.5], ["U", "2c", 0, 0, 0.5], ["Se", "4i", 0.2379, 0, 0.2658], ["Se", "8j", 0.2376, 0.1626, 0.7344]], "relaxed_in": "r²SCAN+rVV10", "starting_structure": "a calculated one from the Alexandria database"}, "ground_state": {"method": "r²SCAN+rVV10", "program": "dft", "energy_above_hull_meV_per_atom": 48, "magnetic_order": "ferrimagnetic", "kind_of_order_is_decided_in_this_method": false}, "notes_on_the_results": {"notes": ["In 10²¹ V/m², Vzz comes out as +4.79 (asymmetry 0.16) at Ce and +7.22 (asymmetry 0.88) at U. That isn't given as a value, since the f shell may be partly filled, and this calculation can't be relied on for which of its orbitals are filled.", "The gradients are those of the magnetic state, whose order, uneven filling of the orbitals or slight distortion can give a site a gradient or an asymmetry that the structure's symmetry forbids. Where it makes a site's atoms differ, the largest is given. Vzz runs from −0.150 to −0.146 at Na, from −1.77 to −1.70 at Se1 and from −2.49 to −2.27 at Se2. An NQR line leaves out the hyperfine field of that order, which would split it.", "Where the asymmetry is near 1, Vzz's sign and axis say little.", "The remaining notes are on the crystal's structure and ground state.", "The magnetic order is undecided, since the lowest states are too close to rank with confidence.", "A distortion to a lower symmetry strains the crystal by up to 0.2%, which is averaged out in the structure that is given."]}, "run_times": {"this_property": ["r²SCAN+rVV10 single point with electric field gradients, with its SCF unconverged, 4 runs (22 atoms, 80 k-points, spin-polarised): 9.0 to 51 min each on 16 vCPUs, summing to 1.9 h.", "r²SCAN+rVV10 single point with electric field gradients, 2 runs (22 atoms, 80 k-points, spin-polarised): 35 to 40 min each on 32 vCPUs (Intel Xeon).", "Together these used 70 vCPU-hours."]}}